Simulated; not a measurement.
{"material": "PtGe", "space_group": "Pnma (62)", "method": "Plane-wave PAW DFT in our DFT code, on a perfect, fully ordered crystal, which may really be disordered, or stable only at another pressure or temperature. The main method, r²SCAN, relaxed it at 0 K within its space group, and searched its primitive cell for a lower electronic or magnetic state. Its Fermi surface is in r²SCAN, PBEsol, LAK (the meta-GGA of Lebeda, Aschebrock and Kümmel), HSE06 and r²SCAN with spin–orbit coupling, all from that structure and any moments, with no further search. Spin–orbit coupling is left out unless it's named. The interpolated bands were cut into sheets at a row of energies, for a thermal mean at 295 K, and Chambers's formula was summed over the electrons' semiclassical orbits on them, without magnetic breakdown. Except in any section on phonons, the scattering isn't calculated. Every state is assumed to have either the same mean free path λ or the same relaxation time, whose size then cancels from the weak-field Hall coefficient.", "definitions": "The Hall tensor R is that of E = (R B) × J, and is negative for electrons. Its mean is a third of its trace. The Hall density is 1/|eR|, from that mean, and counts the carriers only for a single round pocket. ρλ is the resistivity times an equal path, and its mean is that of the mean conductivity. The Hall mobility is the size of the mean R over the mean resistivity, so in an anisotropic metal it mixes directions. It's left out where the anisotropy is extreme, or puts it above the mobility for every choice of axes. The ballistic conductance is per area of the named plane. x lies along a, y in the plane of a and b, and z at right angles to both.", "tests": "Our tests, as shares of a Hall tensor's largest component (or of 0.5e-10 m³/C, if that is more), for assumed scattering: in the main method, finer meshes and sheets moved about 4,000 metals' tensors at 0 K by a median 0.3%, about one in 100 by over 10%, and the worst by 56%. Our own sum over the triangles stands in for the orbits where the usual sheets failed, where ρλ differs over tenfold between directions, or where the tensors at 0 and 295 K lie very far apart. In PBEsol, VASP with BoltzTraP2 repeated 131 cells of up to 8 atoms within a median 2.5% for equal paths and 5% for equal times, though a tenth were over about 20% off, and the worst 73%. The finer settings moved the mean transverse magnetoresistance at 100 T nm by a median 0.3% of itself and up to 20%, where it's over 0.001%. HSE06's k-mesh is twice as coarse as the others', and neither it nor the phonons' meshes were tested.", "lab_check": "Our Hall coefficients missed their lab check, which was fixed beforehand for equal paths. In 15 nonmagnetic compounds at room temperature, two of them silicides and none an aluminide, the main method's differed from the measured ones by a median 59%, with one sign wrong, and 5 of 14 elements' signs were wrong too. For equal times the compounds' differed by 57%, with no sign wrong. With the phonons' own scattering they differed by 39%, with no sign wrong, in the 14 that gave a value. Most of the measurements are of films or were read off figures, and three doubtful ones were left out. Other studies of three of our worst misses, which we looked for only afterwards, differ from those used by up to tenfold and lie nearer to ours, so these figures may overstate our errors up to twofold.", "series": ["The Ge–Pt system: Hall coefficients", "Crystals in Pnma with 4 Ge and 4 X in the primitive cell: Hall coefficients", "Crystals in Pnma with 4 Pt and 4 X in the primitive cell: Hall coefficients"], "doubts": ["Some of these results are doubtful; see the notes after them."], "with_the_phonons'_scattering": {"method": "The linearised Boltzmann equation was solved at 295 K, at each functional's own 0 K lattice and without spin–orbit coupling, with harmonic phonons and their couplings from density-functional perturbation theory. It leaves out thermal expansion, anharmonicity, defects and all other scattering. The mean free path is ρλ over the resistivity, averaged over three axes.", "by_method": {"r²SCAN": {"Hall_coefficient_1e-10_m3_C": {"field along a": 0.803, "field along b": -2.4, "field along c": 3.09, "mean": 0.497}, "resistivity_uohm_cm": {"along a": 27.4, "along b": 17.3, "along c": 24.4, "mean": 22.2}, "mean_free_path_nm": 8.22, "Hall_mobility_cm2_V_s": 2.2, "cell_lengths_A": [5.773, 3.714, 6.125]}}, "the_resistivity's_lab_check": "This method missed its lab check. At room temperature the main method differed from the measured phonon-limited resistivities of 10 compounds by a factor of 1.6 on average (7 too low). Studies of one compound can differ by 70%. It differed from 16 less certain values, most of which include defects' resistance, by a factor of 1.9 on average (15 too low)."}, "Hall_coefficient_at_295_K_for_assumed_scattering_1e-10_m3_C": {"r²SCAN": {"equal_mean_free_paths": {"field along a": -0.009, "field along b": -3.15, "field along c": 0.108, "mean": -1.02}, "equal_relaxation_times": {"field along a": 1.12, "field along b": -2.73, "field along c": 3.01, "mean": 0.464}}, "PBEsol": {"equal_mean_free_paths": {"field along a": -0.254, "field along b": -2.84, "field along c": -0.047, "mean": -1.05}, "equal_relaxation_times": {"field along a": 0.909, "field along b": -2.27, "field along c": 3.08, "mean": 0.571}}, "LAK": {"equal_mean_free_paths": {"field along a": 0.283, "field along b": -3.47, "field along c": 0.274, "mean": -0.972}, "equal_relaxation_times": {"field along a": 1.42, "field along b": -3.15, "field along c": 3.11, "mean": 0.458}}, "HSE06": {"equal_mean_free_paths": {"field along a": 0.2, "field along b": -3.44, "field along c": 0.139, "mean": -1.03}, "equal_relaxation_times": {"field along a": 1.2, "field along b": -3.11, "field along c": 2.49, "mean": 0.193}}, "r²SCAN with spin–orbit coupling": {"equal_mean_free_paths": {"field along a": 0.559, "field along b": -3.47, "field along c": 0.704, "mean": -0.734}, "equal_relaxation_times": {"field along a": 1.95, "field along b": -2.84, "field along c": 3.81, "mean": 0.974}}}, "its_mean_for_equal_paths": {"sign": "All 5 methods with a value have it negative, though they share that assumption.", "range_across_methods_1e-10_m3_C": 0.316, "as_percent_of_their_mean_size": 33.0, "equal_times_give_the_opposite_sign_in": ["r²SCAN", "PBEsol", "LAK", "HSE06", "r²SCAN with spin–orbit coupling"]}, "by_band_in_r²SCAN_for_equal_paths": {"about": "The bands near the Fermi level, upwards in energy, but for those with next to no part. Two that a screw axis sticks together on a face of the zone count as one.", "bands": [{"percent_of_the_conductivity": 49.2, "part_of_the_mean_Hall_coefficient_1e-10_m3_C": 2.94}, {"percent_of_the_conductivity": 50.8, "part_of_the_mean_Hall_coefficient_1e-10_m3_C": -3.96}]}, "magnetoresistance": {"about": "The rise of the resistivity in a field, in % and to no finer than 0.001, for equal paths. It depends only on the field times the path. A mean is over fields and currents along x, y and z. These values have no lab check.", "transverse_mean": {"r²SCAN": {"100 T nm": 1.2, "1000 T nm": 37.0}, "PBEsol": {"100 T nm": 1.2, "1000 T nm": 37.0}, "LAK": {"100 T nm": 1.2, "1000 T nm": 36.0}, "HSE06": {"100 T nm": 1.2, "1000 T nm": 35.0}, "r²SCAN with spin–orbit coupling": {"100 T nm": 1.4, "1000 T nm": 40.0}}, "longitudinal_mean": {"r²SCAN": {"100 T nm": 0.48, "1000 T nm": 9.5}, "PBEsol": {"100 T nm": 0.49, "1000 T nm": 9.9}, "LAK": {"100 T nm": 0.48, "1000 T nm": 9.3}, "HSE06": {"100 T nm": 0.45, "1000 T nm": 8.9}, "r²SCAN with spin–orbit coupling": {"100 T nm": 0.38, "1000 T nm": 8.2}}, "in_r²SCAN_at_100_T_nm": {"field along x": {"current along x": 0.49, "current along y": 0.93, "current along z": 2.1}, "field along y": {"current along x": 0.58, "current along y": 0.51, "current along z": 0.81}, "field along z": {"current along x": 1.4, "current along y": 1.5, "current along z": 0.45}}}, "Fermi_surface": {"r²SCAN": {"rho_lambda_1e-16_ohm_m2": {"along a": 18.8, "along b": 16.2, "along c": 20.5, "mean": 18.4}, "mean_speed_1e5_m_s": 7.73, "ballistic_conductance_1e15_S_m2": {"(001)": 0.382, "(100)": 0.381, "(010)": 0.431, "(110)": 0.431, "(101)": 0.4, "(011)": 0.426, "(111)": 0.426}}, "PBEsol": {"rho_lambda_1e-16_ohm_m2": {"along a": 19.5, "along b": 15.9, "along c": 20.4, "mean": 18.4}, "mean_speed_1e5_m_s": 7.16, "ballistic_conductance_1e15_S_m2": {"(001)": 0.385, "(100)": 0.373, "(010)": 0.436, "(110)": 0.433, "(101)": 0.395, "(011)": 0.43, "(111)": 0.426}}, "LAK": {"rho_lambda_1e-16_ohm_m2": {"along a": 18.4, "along b": 16.6, "along c": 20.5, "mean": 18.3}, "mean_speed_1e5_m_s": 8.02, "ballistic_conductance_1e15_S_m2": {"(001)": 0.381, "(100)": 0.389, "(010)": 0.425, "(110)": 0.426, "(101)": 0.405, "(011)": 0.423, "(111)": 0.425}}, "HSE06": {"rho_lambda_1e-16_ohm_m2": {"along a": 17.9, "along b": 16.1, "along c": 20.9, "mean": 18.1}, "mean_speed_1e5_m_s": 9.11, "ballistic_conductance_1e15_S_m2": {"(001)": 0.376, "(100)": 0.396, "(010)": 0.435, "(110)": 0.438, "(101)": 0.409, "(011)": 0.429, "(111)": 0.433}}, "r²SCAN with spin–orbit coupling": {"rho_lambda_1e-16_ohm_m2": {"along a": 18.8, "along b": 18.4, "along c": 20.4, "mean": 19.2}, "mean_speed_1e5_m_s": 7.19, "ballistic_conductance_1e15_S_m2": {"(001)": 0.376, "(100)": 0.372, "(010)": 0.391, "(110)": 0.398, "(101)": 0.395, "(011)": 0.396, "(111)": 0.4}}}, "at_0_K": {"Hall_coefficient_1e-10_m3_C": {"r²SCAN": {"equal_mean_free_paths": {"field along a": -0.028, "field along b": -3.16, "field along c": 0.106, "mean": -1.03}, "equal_relaxation_times": {"field along a": 1.11, "field along b": -2.75, "field along c": 3.0, "mean": 0.452}}}, "largest_change_of_a_component_with_finer_meshes_and_sheets_in_r²SCAN": {"equal_mean_free_paths": {"1e-10_m3_C": 0.002, "percent_of_the_largest_component": 0.1}, "equal_relaxation_times": {"1e-10_m3_C": 0.003, "percent_of_the_largest_component": 0.1}}}, "copper_calculated_likewise": {"Hall_coefficient_at_295_K_1e-10_m3_C": {"with_the_phonons'_scattering": {"r²SCAN": -0.399, "PBEsol": -0.389, "RPBE": -0.477}, "equal_mean_free_paths": {"r²SCAN": -0.357, "PBEsol": -0.358, "LAK": -0.35, "HSE06": -0.375}, "equal_relaxation_times": {"r²SCAN": -0.452, "PBEsol": -0.453, "LAK": -0.444, "HSE06": -0.472}}, "transverse_magnetoresistance_at_100_T_nm_percent": {"r²SCAN": 0.027, "PBEsol": 0.027, "LAK": 0.027, "HSE06": 0.028}}, "structure_in_r²SCAN": {"conventional_cell": {"lengths_A": [5.7734, 3.7137, 6.1246], "angles_deg": [90.0, 90.0, 90.0]}, "primitive_vectors_A": [[5.7734, 0.0, 0.0], [0.0, 3.7137, 0.0], [0.0, 0.0, 6.1246]], "fractional_sites": [["Pt", 0.003, 0.25, 0.1934], ["Pt", 0.497, 0.75, 0.6934], ["Pt", 0.997, 0.75, 0.8066], ["Pt", 0.503, 0.25, 0.3066], ["Ge", 0.3132, 0.25, 0.9128], ["Ge", 0.1868, 0.75, 0.4128], ["Ge", 0.6868, 0.75, 0.0872], ["Ge", 0.8132, 0.25, 0.5872]]}, "notes_on_the_results": {"doubts": ["The mean Hall coefficient's sign depends on the scattering: r²SCAN's for equal paths is the opposite of that for equal times and the phonons' own scattering in r²SCAN, and so may be wrong.", "In r²SCAN its bands' parts of the mean Hall coefficient for equal paths nearly cancel, so unequal scattering could change even its sign."]}, "run_times": ["r²SCAN relaxation of the crystal, with a search for lower electronic states, in our DFT code (8 atoms): 121 s on 32 vCPUs (AMD EPYC).", "r²SCAN Fermi sheets at 295 K, with their orbits in a magnetic field, in our DFT code (8 atoms): 146 s on 16 vCPUs (AMD EPYC).", "r²SCAN Fermi sheets at 0 K, with their orbits in a magnetic field, in our DFT code, 2 runs (8 atoms): 54 to 136 s each on 16 vCPUs (AMD EPYC 9755, Intel Xeon).", "PBEsol Fermi sheets at 295 K, with their orbits in a magnetic field, in our DFT code (8 atoms): 357 s on 16 vCPUs (Intel Xeon).", "LAK Fermi sheets at 295 K, with their orbits in a magnetic field, in our DFT code (8 atoms): 249 s on 16 vCPUs (Intel Xeon).", "HSE06 Fermi sheets at 295 K, with their orbits in a magnetic field, in our DFT code (8 atoms): 113 s on 16 vCPUs (AMD EPYC).", "r²SCAN with spin–orbit coupling Fermi sheets at 295 K, with their orbits in a magnetic field, in our DFT code (8 atoms): 358 s on 16 vCPUs (Intel Xeon).", "r²SCAN phonons and their Hall coefficient, in our DFT code (8 atoms): 4,993 s on 32 vCPUs (Intel Xeon)."]}